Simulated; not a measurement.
{"formula": "La3LuCu2O8", "space_group": "P4mm", "property": "a calculation that gave no result", "of": {"calculation": "magnetocrystalline anisotropy", "settings": {"functional": "r2SCAN", "self-consistent": false}}, "method": {"name": "magnetocrystalline anisotropy, for the crystal as relaxed in r²SCAN+U (U = 3 eV on Cu)", "program": "dft"}, "notes": ["The remaining notes are on the crystal's structure and ground state.", "In our tests on ten oxides and oxychlorides of divalent Cu, the gap in r²SCAN with a U missed measured ones by 0.4 eV on average, and was from 1.0 too narrow to 0.4 too wide.", "r²SCAN+U can choose the wrong magnetic order, or give one to a crystal that really has none."], "structure": {"cell": {"a": 3.946, "c": 12.315}, "sites": [["La", "1a", 0, 0, 0], ["La", "1a", 0, 0, 0.3051], ["La", "1b", 0.5, 0.5, 0.5159], ["Lu", "1b", 0.5, 0.5, 0.8068], ["Cu", "1a", 0, 0, 0.6723], ["Cu", "1b", 0.5, 0.5, 0.1521], ["O", "2c", 0.5, 0, 0.1515], ["O", "2c", 0.5, 0, 0.4098], ["O", "2c", 0.5, 0, 0.6684], ["O", "2c", 0.5, 0, 0.8938]], "relaxed_in": "r²SCAN+U (U = 3 eV on Cu)", "starting_structure": "a guess, made by putting other elements into another crystal's structure, and relaxing or resizing it with learned potentials"}, "ground_state": {"method": "r²SCAN+U", "program": "dft", "energy_above_hull_meV_per_atom": 37, "magnetic_order": "antiferromagnetic"}, "notes_on_the_results": {"notes": ["The anisotropy is not settled, since the spins' response to spin–orbit coupling could not be solved in second variation. Self-consistent runs, which don't need that response, weren't made."]}, "run_times": {"this_calculation": ["r²SCAN single point with force-theorem magnetic anisotropy, stopped by an error (28 atoms, 75 k-points, spin-polarised): 4.1 min on 16 vCPUs (Intel Xeon).", "r²SCAN single point (28 atoms, 75 k-points, spin-polarised): 93 s on 16 vCPUs (Intel Xeon).", "pymatgen, Ewald sums of magnetic dipoles: 2 s on 4 vCPUs (AMD EPYC).", "Together these used 91 vCPU-minutes."]}}